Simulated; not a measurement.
{"formula": "Tl2Fe2Br7", "space_group": "Cm", "property": "magnetic ordering temperature, exchange couplings and magnons", "method": {"name": "r²SCAN+U+rVV10 (U = 2.5 eV on Fe) fit to collinear orders' energies, with a classical Monte Carlo", "program": "The DFT code and UppASD 6.0.2", "known_error": "On oxides and fluorides with a U it was mostly too low, and came within a quarter of the measured ordering temperature for 7 of 9 in our first test but only 1 of 11 in a second, where it gave 0.1 to 2 times the measured one, and it was far too high for a ferromagnetic iodide."}, "notes": ["These values belong to the calculated collinear order, which may well not be the real one, and another order would have others.", "The couplings are from the energies of collinear orders, with the relaxed crystal held. 20 runs were made, in cells of up to 22 atoms. The k-meshes have 12 to 24 points.", "The Curie–Weiss temperature is much rougher than an ordering temperature, and can have the wrong sign where couplings compete.", "With a U the couplings and magnons may still be too strong. Classical spins order too low, which can hide that in the temperature.", "An element's sites are numbered as they come in the structure.", "The values leave out spin–orbit coupling.", "The remaining notes are on the crystal's structure and ground state.", "In our tests on five chlorides and bromides, the gap in r²SCAN with a U was up to 1.5 eV too narrow.", "r²SCAN+U+rVV10 can choose the wrong magnetic order, or give one to a crystal that really has none.", "With a U, an order of the d orbitals can distort a crystal far more than it really does."], "caution": "Some of these results are doubtful; see the notes after them.", "structure": {"cell": {"a": 10.752, "b": 11.241, "c": 6.847, "beta": 110.28}, "sites": [["Tl", "4b", 0, 0.2434, 0], ["Fe", "2a", 0.1609, 0, 0.5513], ["Fe", "2a", 0.745, 0, 0.4186], ["Br", "2a", 0.1536, 0, 0.2008], ["Br", "2a", 0.5115, 0, 0.2859], ["Br", "2a", 0.8217, 0, 0.7856], ["Br", "4b", 0.1821, 0.187, 0.7185], ["Br", "4b", 0.3202, 0.3265, 0.3008]], "relaxed_in": "r²SCAN+U+rVV10 (U = 2.5 eV on Fe)", "starting_structure": "a calculated one from the Alexandria database"}, "values": {"curie_temperature_K": null}, "ground_state": {"method": "r²SCAN+U+rVV10", "program": "dft", "energy_above_hull_meV_per_atom": 88, "magnetic_order": "ferrimagnetic", "kind_of_order_is_decided_in_this_method": false}, "notes_on_the_results": {"notes": ["The fit is too poor for any of the figures below to be given as a value. Such a misfit comes from couplings of more than two spins, from orbitals that are filled differently in different orders, or from longer couplings than could be fitted.", "They are fitted to E = −Σ J e·e over pairs of unit vectors, so a positive J favours parallel spins. There are 7 couplings, out to 7.5 Å, which take in those of longer bonds. Of the couplings, 3 are too small to tell from none, and taken as none. The fit misses the energies by 0.40 meV per spin, where those energies span 3.7 meV per spin. The spins are Fe2 5.0 and Fe1 4.0 μB, by the orders' net moments.", "The chief couplings in meV, each with the first atom's number of such neighbours and how their spins lie: Fe2–Fe1 −0.71 (1 at 4.24 Å, opposed), −0.50 (1 at 6.65 Å, opposed), −1.72 (1 at 7.49 Å, opposed); Fe2–Fe2 −0.91 (2 at 6.85 Å, parallel).", "All of one atom's couplings add up to: Fe2 +1.10, Fe1 +2.93 meV. In such a sum each counts as positive where it favours this order. In the model, parallel spins lie 2.9 meV per spin above this order, with the structure held.", "Cooled in UppASD, the model ends in a spiral or canted state, 0.22 meV per spin below this order. That gain is 18.1% of the cooled state's energy. In that state the Fe2–Fe1 pairs at 4.24 Å that are opposed in this order have a mean cosine of +0.44, and the Fe2–Fe2 pairs at 6.85 Å that are parallel in this order have a mean cosine of −0.73. The gain is under twice what the fit misses its own energies by, so it doesn't show which state is really lower.", "In a classical Monte Carlo (UppASD) the cooled state orders at 0.96 K, against 10 K in mean field. That state isn't the collinear order that was calculated. In one direction its order has next to no stiffness, since its layers or chains are hardly coupled or since couplings cancel, and a lone layer or chain of such spins never quite orders. So the Monte Carlo's figure is only an estimate: the temperature at which the order spreads across the finite sample that was simulated, or across one of its layers. Whether and where the real crystal orders would depend on its anisotropy and on quantum fluctuations, which are left out. The Curie–Weiss temperature is −15 K for these classical spins. In a ferrimagnet the Curie–Weiss temperature describes only the susceptibility far above the transition, and says little about the transition itself.", "With the same couplings, quantum spins that all had one S would have mean-field and Curie–Weiss temperatures (S + 1)/S times as large as these classical ones. But the model's moments differ in size, and if the real spins do too, no such factor holds.", "The remaining notes are on the crystal's structure and ground state.", "The crystal's relaxation moved far from the starting structure.", "The crystal's relaxation began in space group C2/m with 11 atoms in the primitive cell, and didn't keep that symmetry.", "The magnetic order is undecided, since the order that was lowest in rougher runs has no final run on this structure.", "The pattern of the opposed spins is in doubt, since the order that was lowest in rougher runs seems to lack a change of structure by which the ground state gained.", "Against the structure on which the magnetic orders were first compared, the lowest one's relaxation shifts atoms by up to 1.42 Å."]}, "run_times": {"this_property": ["r²SCAN+U+rVV10 single point, 2 runs (11 atoms, 24 k-points, spin-polarised): 40 to 53 s each on 4 vCPUs (Intel Xeon).", "r²SCAN+U+rVV10 single point, 18 runs (22 atoms, spin-polarised): from 11 s (12 k-points) to 56 s (18 k-points) on 16 vCPUs, summing to 7.6 min.", "UppASD, classical Heisenberg Monte Carlo temperature scan with the model's ground state (2 spins and 4 couplings per cell, supercells of some thousands of spins): 53 s on 16 vCPUs (AMD EPYC).", "Together these used 2.4 vCPU-hours."]}}